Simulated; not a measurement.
{"formula": "HgCdTe2", "space_group": "Cm", "property": "lattice thermal conductivity", "of": {"temperature_K": 600}, "method": {"name": "the phonons' Boltzmann equation with three-phonon, four-phonon and isotope scattering, and wave-like tunnelling between branches, on forces from r²SCAN+rVV10", "program": "The DFT code, phono3py 4.13 and FourPhonon 1.3, with our own scripts for the force constants", "known_error": "In our tests near 300 K, some in PBEsol, crystals that were too anharmonic for this method or had imaginary modes came out at 0.3 to 4 times the measured value."}, "notes": ["Hg and Cd are ordered here on sites with like surroundings, over which a real sample may mix them at random. The conductivity is the ordered model's. Scattering by disorder is left out, so the disordered alloy's may be several times lower, above all where it mixes unlike masses.", "An element's sites are numbered in the order in which the structure lists them.", "Wavevectors q are in the reciprocal axes of the conventional cell.", "The values leave out spin–orbit coupling.", "The remaining notes are on the crystal's structure and ground state.", "The ground state's two gaps alone don't show whether spin–orbit coupling has inverted the bands.", "With spin–orbit coupling a gap in r²SCAN+rVV10 is usually too narrow, unless the bands are inverted, so it needn't be nearer the real one than the gap without."], "caution": "Some of these results are doubtful; see the notes after them.", "values": {"conductivity_W_per_m_K": null}, "structure": {"cell": {"a": 17.09, "b": 4.605, "c": 7.965, "beta": 117.7}, "sites": [["Hg", "2a", 0, 0, 0], ["Hg", "2a", 0.25, 0, 0.5845], ["Cd", "2a", 0.4999, 0, 0.4989], ["Cd", "2a", 0.7499, 0, 0.0842], ["Te", "2a", 0.1871, 0, 0.1875], ["Te", "2a", 0.437, 0, 0.77], ["Te", "2a", 0.6866, 0, 0.688], ["Te", "2a", 0.9367, 0, 0.271]], "relaxed_in": "r²SCAN+rVV10", "starting_structure": "a calculated one from the Alexandria database"}, "ground_state": {"method": "r²SCAN+rVV10", "program": "dft", "energy_above_hull_meV_per_atom": 9, "magnetic_order": "none"}, "notes_on_the_results": {"notes": ["The conductivity isn't settled, since in displacements as large as thermal motion's at 600 K the cubic forces are 37.1% of the harmonic ones, and we trust force constants of the lattice at rest only up to 30%. The fitted force constants give no imaginary phonon.", "Its phonons' widths are on average 17.1% of their frequencies, counting none as over 100%, where we trust this perturbation theory only up to 8%. Without four-phonon scattering, whose calculated rates are unsure once they are so high, the mean width would be 6.7%. The solution itself came to 0.32 W/(m K), as a mean over directions. That and the figures below may be far off, and count as no values. In our tests, crystals that were too anharmonic mostly came out at 0.4 to 0.9 times their measured conductivities, but CuI at 4 times. The force constants were fitted to the forces in 178 randomly displaced supercells, with Born charges found by perturbation theory with r²SCAN.", "By direction, the solution came to 0.31 W/(m K) along a, 0.33 along b and 0.29 along c, and its principal values are 0.28, 0.33 and 0.34. The lowest lies 20° from c.", "The heat capacity is 1.19 MJ/(m³ K). In displacements as large as classical thermal motion's, the cubic forces are 37% of the harmonic ones. The strongest bonds set that figure, which says little of a loosely held atom. Over all the modes, most of which carry little heat, the phonons' widths are on average 17.1% of their frequencies, and would be 6.7% without four-phonon scattering. Four-phonon collisions make 51% of the scattering of those that carry the heat.", "Half of the heat is carried by phonons below 30 cm⁻¹, and nine tenths below 76, in a spectrum that reaches 157 and whose widest gap runs from 105 to 117. Half is carried by free paths of over 2.8 nm, in modes that hold 1.6% of the heat capacity. Half is carried by phonons that are faster than 1.2 km/s, and half by those that live longer than 1.6 ps. These medians follow whichever modes still carry the heat, so more scattering can raise them.", "By frequency, in steps of 10 cm⁻¹ from zero, the shares of the heat are 22, 18, 10, 13, 8, 9, 7, 7 and 5%, with 2% above 90. By branch, counted from the lowest at each wavevector, the first 6 carry 18, 20, 4, 2, 3 and 3%, and the other 18 together 50%.", "These are the 8 modes with the largest shares of the heat on this mesh of 1,350 wavevectors, each with its number of equivalent wavevectors, its frequency, speed and lifetime, and their joint share: branch 2 at q = (1/5, 0, 0), ×2, 5 cm⁻¹, 1.2 km/s, 120 ps, 3.1%; branch 2 at q = (0, 0, 1/9), ×2, 8 cm⁻¹, 1.6 km/s, 42 ps, 2.5%; branch 2 at q = (1/5, 0, −1/9), ×2, 7 cm⁻¹, 1.4 km/s, 52 ps, 2.1%; branch 2 at q = (0, 1/15, 0), ×2, 6 cm⁻¹, 1.3 km/s, 44 ps, 1.8%; branch 1 at q = (0, 1/15, 0), ×2, 6 cm⁻¹, 1.3 km/s, 45 ps, 1.7%; branch 3 at q = (1/5, 0, 0), ×2, 15 cm⁻¹, 3.2 km/s, 8.2 ps, 1.6%; branch 1 at q = (1/5, 1/15, 0), ×4, 8 cm⁻¹, 1.2 km/s, 26 ps, 1.4%; branch 1 at q = (0, 0, 1/9), ×2, 7 cm⁻¹, 1.2 km/s, 44 ps, 1.4%. The modes nearest Γ also stand for the longer waves that the mesh misses, so their shares, and those of the lowest frequencies, depend on the mesh. The four-phonon rates are sampled at random, so the lifetime and share of a mode that is scattered mostly that way can be far off.", "It would be 138% higher without four-phonon scattering, the same with one isotope of each element, and 1% lower by relaxation times, which treat every collision as resisting the flow. The rise without four-phonon scattering is more than those collisions' share suggests, partly since it rests on modes with little other scattering, which are sampled coarsely. Tunnelling between modes gives 42% of it, or 0.13 W/(m K), which is left out of the shares of the heat above. Our own correction for the longest sound waves, which phono3py's mesh samples poorly, gives 6% of the conductivity. In grains of 100 nm, whose walls scatter every phonon, it is 0.29 W/(m K), or 91% as much. Of the heat in those grains, tunnelling aside, half is carried below 34 cm⁻¹ and nine tenths below 77, and the lowest three branches carry 36%. With the bulk crystal's tunnelling, the conductivity within such a grain is 0.28 W/(m K) along a, 0.31 along b and 0.27 along c. Tunnelling isn't calculated again for the mean values without four-phonon scattering, with one isotope of each element and in grains, but is held at 0.13 W/(m K).", "By the fitted force constants, the lowest optical mode at Γ is 16 cm⁻¹, moving the atoms mostly along b, with 71% of its kinetic energy on Hg (39% on Hg1 and 32% on Hg2) and 27% on Te (14% on Te2 and 12% on Te3); and the lowest mode of the waves that double the cell, at q = (1/2, 1/2, 1/2), is 15 cm⁻¹, with 72% of its kinetic energy on Hg (53% on Hg2 and 19% on Hg1) and 24% on Te. Under 40 cm⁻¹ the fit can be off by tens of cm⁻¹, and can hide a weak instability.", "At 600 K its phonons are strongly damped. Heat then also shifts their frequencies, which is left out, and can change the value by a third or more.", "A separate calculation of its harmonic spectrum, by frozen waves, found no imaginary mode at its own wavevectors.", "The remaining notes are on the crystal's structure and ground state.", "Another structure of this formula, one from the Materials Project in space group R3m, lies 5 meV per atom below the crystal.", "In r²SCAN+rVV10, a gap as narrow as this crystal's is often half the real one, or less."]}, "run_times": {"this_property": ["Drawing of randomly displaced supercells: 1 s on 4 vCPUs (AMD EPYC).", "r²SCAN+rVV10 single point, 182 runs: from 16 s (24 atoms, 18 k-points) to 86 s (40 atoms, 40 k-points) on 16 vCPUs (AMD EPYC), summing to 1.8 h.", "r²SCAN DFPT permittivity and Born charges with their ground state (8 atoms, 135 k-points, 675-point k-mesh for the density and further k-points of its own for the field's response): 2.4 min on 16 vCPUs (AMD EPYC).", "phono3py and FourPhonon, phonon Boltzmann transport with three-phonon scattering and randomly sampled four-phonon processes, after a fit of force constants to given forces (8 atoms, 1,350 three-phonon q-points): 8.6 min on 16 vCPUs (AMD EPYC).", "Together these used 32 vCPU-hours."]}}